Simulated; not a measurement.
{"formula": "Zr2RuIr3Si4", "space_group": "P-4m2", "property": "optical response and colour of a metal", "method": {"name": "r²SCAN", "program": "dft", "known_error": "In our tests on 21 metals, its reflectance near 633 nm missed the measured one by 4 percentage points in the median, but by 19 to 28 in copper, TiN and AuAl₂, and in an earlier test by 38 in VN."}, "notes": ["The spectrum is that of independent particles, without local fields or spin–orbit coupling. The free electrons' damping isn't calculated, but taken as 0.1 eV. The transitions between bands are smeared by 0.1 eV, and their lifetimes, which would smooth peaks and dips, are left out.", "A reflectance is a flat surface's at normal incidence, and the colour is that of its mirror reflection in daylight. They and ε are means over polarisations. The film is free-standing and has that mean ε, and the sunlight is AM1.5G. The sphere is far smaller than the wavelength, and a value for a range is a mean over photon energy. The dip is the lowest clear local minimum from 390 to 750 nm, and its place is only rough.", "The lowest plasmon is taken as the first energy at which ε₁ rises through zero with an ε₂ under 2, or under 5 if that zero is sharp. The strongest peak of energy loss can lie far higher. Over 8 eV ε₁ often grazes zero, so the plasmon can be many eV wide, and another zero could have counted. Its energy hasn't been tested against measurement."], "values": {"unscreened_plasma_energy_of_free_electrons_eV": 3.94, "least_unscreened_plasma_energy_over_polarisations_eV": 2.51, "polarisation_of_plasmon_and_onset": "across c", "lowest_plasmon_eV": 21.41, "interband_onset_eV": null, "reflectance_percent": {"450 nm": 46, "550 nm": 51, "633 nm": 43, "650 nm": 42}, "permittivity_at_633_nm": {"ε1": 11, "ε2": 14}, "dip_in_reflectance": {"wavelength_nm": 700, "reflectance_percent": 40}, "interband_ε2": {"0.5 eV": 38, "0.75 eV": 34, "1 eV": 30, "1.25 eV": 21, "1.5 eV": 16, "2 eV": 15, "3 eV": 16, "5 eV": 10}, "colour_CIELAB": {"L*": 75, "a*": -6, "b*": 2, "C*": 6}, "sunlight_absorbed_by_an_opaque_piece_percent": 48, "daylight_through_a_10_nm_film_percent": 23, "width_of_hyperbolic_range_eV": 0.0, "absorption_of_a_small_sphere_in_water_um2_per_um3": {"400 to 700 nm": 12, "700 to 1350 nm": 7.3}, "mean_interband_ε2_from_800_to_2500_nm": 28}, "structure": {"cell": {"a": 4.07, "c": 9.49}, "sites": [["Zr", "2g", 0, 0.5, 0.2523], ["Ru", "1a", 0, 0, 0], ["Ir", "1b", 0.5, 0.5, 0], ["Ir", "2g", 0, 0.5, 0.6288], ["Si", "1c", 0.5, 0.5, 0.5], ["Si", "1d", 0, 0, 0.5], ["Si", "2g", 0, 0.5, 0.8715]], "relaxed_in": "r²SCAN", "starting_structure": "a calculated one from the Alexandria database"}, "ground_state": {"method": "r²SCAN", "program": "dft", "energy_above_hull_meV_per_atom": 40, "magnetic_order": "none"}, "notes_on_the_results": {"notes": ["The free electrons' plasma energy is 3.94 eV (4.5 across c and 2.5 along c). The plasmon is given for light polarised across c, where the crystal conducts best. That polarisation's ε₁ first rises through zero at 1.31 eV, but with an ε₂ of 16 that is too damped to count as a plasmon. The lowest zero that is sharp, or has little loss, is the plasmon at 21.41 eV. By axis, the lowest plasmons are: none under 8 eV (a zero at 1.31 eV is too damped) across c and 7.80 eV (a zero at 0.43 eV is too damped) along c.", "Up to 8 eV, the mean ε₂ of the transitions between bands has a local peak of 21 at 2.3 eV. For light polarised across c, the ε₂ of the transitions between bands is already over 1 at 0.3 eV, the lowest energy that is looked at, so no onset is given. A clear window, in which it stays under 1 just above the plasmon, is looked for only where the plasmon lies under 5 eV.", "At 633 nm, depending on the polarisation, it reflects 42% across c and 44% along c, a contrast of 2 points.", "Between 0.5 and 5 eV, a small sphere of it in water absorbs with its most prominent peak at 1.60 eV, where its cross-section for each volume is 10 μm² per μm³ and ε is 4.1 + 12i for the polarisation that absorbs most. By 5 eV that cross-section has risen further, to 43. The sphere's plasmon needs ε₁ near −3.5 and a small ε₂.", "From 5.72 eV to 7.33 eV, ε₁ is negative for one polarisation and positive for another, and that is the widest of several such stretches. But to count as hyperbolic it has to be larger in size than ε₂ in both, and no such range is 0.05 eV wide. Within that stretch it comes nearest at 6.20 eV, where ε is 0.80 + 8.1i across c and −0.88 + 7.7i along c."]}, "run_times": {"this_property": ["r²SCAN single point with independent-particle optics (10 atoms, 384 k-points, 192-point k-mesh for the optics, 134 bands, k·p interpolation between the k-points): 93 s on 4 vCPUs (Intel Xeon)."]}}